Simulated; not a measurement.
{"material": "amorphous SiO₂/largely crystalline HfO₂ with an oxide layer of 50% Nd and 50% Sc", "family": "dipole layers between amorphous silica and largely crystalline hafnia", "design": {"dopant": "Sc", "codopant": "Nd", "share": 50}, "added_cations_1e14_per_cm2": {"Nd": 3.63, "Sc": 3.63}, "method": "Learned potentials made this structure. NEP89 quenched the two films, and PET-MAD relaxed them, and then, with every mass set to 25 u, melted the middle of the stack at 5000 K, held it at 3200 K for 4.5 ps, cooled it to 1400 K in 9 ps and then to 100 K, and relaxed it. r²SCAN in our DFT code at 500 eV (PAW, Γ point, dipole correction) then relaxed it for up to 12 steps, towards 0.12 eV/Å. Atoms tagged 0 stayed where the potentials put them, and those tagged 2 moved as one body. The undoped stacks' and crystalline oxides' values were calculated beforehand in our DFT code, with the same PAW files. A threshold shift is the vacuum step of a blank, which is the same stack with a layer of HfO₂, less this stack's. The learned potential is poor for open 4f shells, so it melted La in place of Nd, and only the DFT relaxation tells the two apart. There Nd is trivalent, with its 4f electrons held in the core, so their levels are left out of the gap.", "check_against_measurements": "This method missed its check: for six elements, differences between mean shifts were 0.32 V off, where 0.25 was allowed and predicting no change gives 0.44. That supports a large change's direction, and not its size. The other quantities are unchecked. No measured shift was compared for Nd. Measured with Sc alone, in other stacks: −0.05 V for a whole film of its oxide, with fixed charge taken out (Adachi et al., ECS Transactions 11(4), 157, 2007).", "limits": "There is no silicon channel, gate metal or fixed charge, and the layer was put at the interface by hand. The potentials have no explicit long-range electrostatics. PET-MAD's energies favour large dipoles more than r²SCAN's do, so it probably exaggerates differences between layers. The slab's free faces can set its gap. The melt's height is fixed by an assumed volume for each oxide, which the added thickness mostly repeats.", "note": "This is one small glass. Its step scatters from glass to glass by 0.6 to 1.2 V, depending on the layer, so only the mean of many is a prediction. A state's shares are as our DFT code divides it among the atoms, and another division would give other shares.", "caution": "Some of these results are doubtful; see the notes after them.", "zero_of_the_shifts": "The blank only adds HfO₂ to HfO₂, which should shift nothing, yet its vacuum step lies 0.26 ± 0.05 V from that of the stack with no layer, for an unknown cause. So the zero of these shifts is unsure by about that much, and those from the blank were mostly more negative than the measured ones.", "threshold_shift_of_all_cells_V": {"mean": -0.433, "standard_error": 0.063, "cells": 128, "mean_from_the_stack_with_no_layer": -0.168}, "r2SCAN": {"vacuum_step_hafnia_less_silica_eV": -1.105, "slab_gap_eV": 3.766, "highest_filled_state_shares": {"O": 0.95, "Si": 0.0, "Hf": 0.03, "Sc": 0.01, "Nd": 0.01}, "lowest_empty_state_shares": {"O": 0.41, "Si": 0.0, "Hf": 0.59, "Sc": 0.0, "Nd": 0.0}, "threshold_shift_V": -0.04, "largest_force_left_eV_per_angstrom": 0.085, "dopants": {"Nd": {"effective_coordination_number": 5.76, "oxygen_bond_angstrom": 2.413, "share_of_its_oxygens_on_Si": 0.38, "share_of_its_oxygens_on_Hf": 0.62}, "Sc": {"effective_coordination_number": 4.8, "oxygen_bond_angstrom": 2.062, "share_of_its_oxygens_on_Si": 0.31, "share_of_its_oxygens_on_Hf": 0.62}}, "Si_O_Si_bridges": 44, "oxygens_on_one_Si": 8, "O_O_bonds": 0}, "structure_from_the_learned_potentials": {"cell_angstrom": [10.5, 10.5, 29.0], "elements": "O O O O O O O O O Si O O Si Si O Si Si Si O O O O O O O Si O O O O O Si O O O O O O O O O O Si Si Si O Si O O O Si O O O Si Si O O Si Si Si O Si O Si Si O O Si O Si Si O Hf O O Hf Hf Hf O O Hf Hf O O O O Hf O O O O Hf Hf Hf Hf Hf O O O O Hf Hf O O O Hf O Hf O O O Hf Hf O O Hf O O Hf O Hf O O O Hf Hf O O O O O O Hf O O O O O O O O O O Sc O Nd Sc Sc O O O O O O O Sc O O Nd Nd Nd O O", "tags": "01101110110101000101001000100111001000011100110111111101000100000100111121112212122111121122111111222112222212221121222222121221111122122212111111111111111111111111", "positions_angstrom": [[2.528, 2.356, 7.792], [2.651, 8.115, 10.759], [8.73, 0.042, 10.56], [9.384, 2.866, 5.519], [0.36, 1.384, 12.601], [0.306, 4.098, 11.928], [9.513, 0.078, 14.481], [5.701, 1.542, 8.177], [4.088, 2.384, 10.172], [1.37, 7.612, 9.936], [9.777, 0.232, 5.789], [1.066, 6.17, 10.677], [1.121, 2.605, 8.566], [7.905, 10.241, 14.122], [4.651, 5.591, 5.249], [5.046, 5.304, 8.404], [5.757, 1.38, 6.564], [9.04, 9.187, 9.72], [10.267, 6.33, 7.605], [7.462, 0.524, 12.763], [6.161, 8.542, 7.907], [0.676, 4.146, 8.409], [3.834, 8.997, 12.827], [8.3, 8.687, 6.237], [2.06, 7.514, 8.39], [2.782, 2.344, 6.173], [3.092, 0.133, 10.902], [6.246, 7.569, 5.464], [6.214, 5.723, 7.372], [10.488, 6.999, 15.726], [10.459, 8.421, 10.132], [10.147, 5.503, 11.308], [2.756, 3.814, 5.485], [6.211, 10.37, 6.09], [6.645, 1.794, 10.535], [10.495, 1.789, 7.724], [9.468, 9.701, 8.243], [2.093, 6.323, 6.08], [4.251, 1.66, 5.951], [5.179, 8.969, 10.441], [1.493, 2.153, 10.095], [7.699, 8.203, 9.857], [6.706, 8.83, 6.41], [8.045, 3.649, 6.106], [3.758, 9.203, 11.207], [2.952, 2.356, 12.457], [3.29, 5.213, 6.068], [2.229, 6.921, 13.545], [1.2, 9.416, 13.37], [5.21, 6.603, 9.446], [2.848, 1.729, 10.963], [5.652, 4.019, 9.192], [7.782, 8.628, 13.907], [9.44, 6.29, 12.494], [1.117, 7.121, 7.119], [7.905, 1.206, 11.372], [1.428, 1.684, 5.524], [7.371, 4.934, 5.277], [9.78, 4.975, 8.371], [10.047, 2.828, 12.707], [6.162, 5.963, 5.766], [6.855, 2.518, 6.129], [9.676, 9.382, 6.673], [8.59, 4.231, 7.546], [10.389, 1.69, 6.093], [6.087, 8.03, 9.434], [3.717, 4.89, 7.598], [0.492, 8.458, 6.427], [2.529, 8.492, 13.746], [9.306, 5.241, 9.912], [5.553, 2.432, 9.521], [0.507, 0.326, 13.815], [3.498, 9.082, 23.751], [9.877, 7.94, 17.448], [8.884, 9.475, 18.388], [5.666, 3.483, 17.674], [1.749, 2.681, 23.32], [1.749, 7.93, 23.318], [1.918, 8.294, 19.461], [7.0, 6.641, 23.687], [1.325, 8.943, 17.667], [3.498, 5.266, 22.22], [5.249, 7.929, 23.319], [8.671, 4.301, 17.507], [8.748, 6.67, 18.642], [9.838, 3.193, 14.245], [7.401, 2.71, 19.811], [0.002, 0.016, 22.22], [6.551, 8.057, 19.829], [10.475, 0.214, 20.149], [10.496, 3.832, 23.744], [5.248, 9.396, 21.931], [1.624, 1.319, 19.525], [8.758, 4.289, 19.459], [5.273, 6.526, 19.496], [5.925, 1.5, 16.742], [5.376, 3.108, 19.527], [5.246, 1.28, 18.808], [10.5, 6.642, 23.687], [3.5, 1.392, 23.693], [1.749, 4.145, 21.929], [5.439, 4.787, 14.592], [5.261, 9.78, 19.378], [8.751, 9.4, 21.927], [1.751, 1.419, 21.739], [8.752, 6.671, 21.733], [8.749, 2.679, 23.313], [10.5, 9.083, 23.744], [8.634, 1.068, 19.262], [6.996, 3.83, 23.74], [5.246, 1.417, 21.733], [7.0, 1.39, 23.684], [8.52, 8.323, 19.992], [1.848, 4.665, 19.178], [5.249, 6.668, 21.735], [4.508, 6.372, 15.309], [5.247, 2.68, 23.314], [8.748, 4.148, 21.926], [8.754, 1.42, 21.731], [10.498, 5.265, 22.218], [1.751, 6.667, 21.735], [6.999, 0.014, 22.218], [6.834, 0.157, 15.267], [3.499, 3.833, 23.746], [5.071, 4.987, 12.726], [6.998, 5.265, 22.218], [3.499, 0.015, 22.224], [0.069, 5.018, 20.117], [4.001, 8.107, 19.539], [5.452, 2.772, 15.028], [3.817, 5.144, 20.016], [1.266, 1.165, 17.608], [1.752, 9.394, 21.927], [8.75, 7.932, 23.315], [7.967, 1.478, 17.419], [3.499, 6.64, 23.69], [10.499, 1.391, 23.69], [5.246, 4.146, 21.924], [5.509, 9.706, 17.467], [6.999, 9.081, 23.744], [10.043, 2.612, 19.179], [6.83, 5.159, 20.044], [5.755, 6.563, 17.603], [7.166, 10.385, 20.16], [7.518, 5.89, 17.053], [8.139, 7.7, 16.343], [5.786, 8.329, 15.684], [8.833, 6.946, 14.367], [3.489, 2.246, 14.527], [1.379, 4.253, 17.314], [8.775, 2.527, 11.727], [2.959, 8.778, 15.29], [1.511, 1.005, 14.916], [3.949, 1.035, 16.147], [0.029, 7.956, 19.829], [2.088, 6.548, 18.462], [2.34, 10.416, 16.46], [3.094, 10.389, 19.902], [7.284, 5.629, 14.98], [2.934, 4.984, 12.325], [10.156, 2.702, 16.517], [2.254, 6.12, 15.955], [3.111, 4.173, 14.583], [2.865, 2.884, 19.498]]}, "structure_after_r2SCAN": {"cell_angstrom": [10.5, 10.5, 29.0], "elements": "O O O O O O O O O Si O O Si Si O Si Si Si O O O O O O O Si O O O O O Si O O O O O O O O O O Si Si Si O Si O O O Si O O O Si Si O O Si Si Si O Si O Si Si O O Si O Si Si O Hf O O Hf Hf Hf O O Hf Hf O O O O Hf O O O O Hf Hf Hf Hf Hf O O O O Hf Hf O O O Hf O Hf O O O Hf Hf O O Hf O O Hf O Hf O O O Hf Hf O O O O O O Hf O O O O O O O O O O Sc O Nd Sc Sc O O O O O O O Sc O O Nd Nd Nd O O", "tags": "01101110110101000101001000100111001000011100110111111101000100000100111121112212122111121122111111222112222212221121222222121221111122122212111111111111111111111111", "positions_angstrom": [[2.528, 2.356, 7.792], [2.65, 8.14, 10.716], [8.695, 0.02, 10.512], [9.384, 2.866, 5.519], [0.311, 1.293, 12.416], [0.341, 4.047, 11.814], [9.503, -0.032, 14.318], [5.701, 1.542, 8.177], [4.049, 2.434, 10.113], [1.374, 7.607, 9.923], [9.777, 0.232, 5.789], [1.104, 6.131, 10.61], [1.121, 2.605, 8.566], [7.881, 10.179, 13.976], [4.651, 5.591, 5.249], [5.046, 5.304, 8.404], [5.757, 1.38, 6.564], [9.037, 9.158, 9.707], [10.267, 6.33, 7.605], [7.454, 0.571, 12.692], [6.161, 8.542, 7.907], [0.676, 4.146, 8.409], [3.835, 8.955, 12.775], [8.3, 8.687, 6.237], [2.06, 7.514, 8.39], [2.782, 2.344, 6.173], [3.155, 0.138, 10.845], [6.246, 7.569, 5.464], [6.214, 5.723, 7.372], [10.505, 6.915, 15.51], [10.45, 8.386, 10.12], [10.181, 5.466, 11.238], [2.756, 3.814, 5.485], [6.211, 10.37, 6.09], [6.594, 1.788, 10.516], [10.495, 1.789, 7.724], [9.468, 9.701, 8.243], [2.093, 6.323, 6.08], [4.251, 1.66, 5.951], [5.21, 8.964, 10.424], [1.47, 2.108, 10.067], [7.716, 8.154, 9.833], [6.706, 8.83, 6.41], [8.045, 3.649, 6.106], [3.783, 9.195, 11.164], [2.884, 2.36, 12.373], [3.29, 5.213, 6.068], [2.172, 6.845, 13.337], [1.168, 9.336, 13.137], [5.2, 6.606, 9.43], [2.844, 1.714, 10.898], [5.67, 4.024, 9.168], [7.722, 8.587, 13.696], [9.483, 6.265, 12.397], [1.117, 7.121, 7.119], [7.888, 1.211, 11.29], [1.428, 1.684, 5.524], [7.371, 4.934, 5.277], [9.78, 4.975, 8.371], [10.054, 2.759, 12.549], [6.162, 5.963, 5.766], [6.855, 2.518, 6.129], [9.676, 9.382, 6.673], [8.59, 4.231, 7.546], [10.389, 1.69, 6.093], [6.102, 8.012, 9.428], [3.717, 4.89, 7.598], [0.492, 8.458, 6.427], [2.47, 8.41, 13.581], [9.286, 5.234, 9.887], [5.532, 2.447, 9.505], [0.486, 0.235, 13.63], [3.435, 8.994, 23.421], [9.888, 7.828, 17.226], [8.816, 9.37, 18.078], [5.649, 3.459, 17.394], [1.686, 2.593, 22.991], [1.687, 7.842, 22.988], [1.861, 8.265, 19.22], [6.938, 6.553, 23.357], [1.268, 8.919, 17.448], [3.435, 5.178, 21.89], [5.186, 7.842, 22.989], [8.656, 4.205, 17.206], [8.664, 6.548, 18.368], [9.84, 3.103, 14.081], [7.369, 2.622, 19.505], [-0.06, -0.071, 21.89], [6.482, 7.97, 19.52], [10.415, 0.088, 19.833], [10.434, 3.744, 23.414], [5.185, 9.309, 21.601], [1.512, 1.288, 19.213], [8.711, 4.208, 19.151], [5.203, 6.458, 19.171], [5.89, 1.492, 16.45], [5.353, 3.048, 19.238], [5.237, 1.217, 18.492], [10.437, 6.554, 23.357], [3.438, 1.304, 23.363], [1.687, 4.058, 21.599], [5.393, 4.767, 14.299], [5.171, 9.708, 19.069], [8.689, 9.313, 21.597], [1.688, 1.331, 21.409], [8.69, 6.584, 21.403], [8.686, 2.591, 22.984], [10.437, 8.996, 23.415], [8.576, 0.972, 18.943], [6.934, 3.742, 23.41], [5.183, 1.33, 21.403], [6.938, 1.303, 23.354], [8.444, 8.24, 19.683], [1.802, 4.622, 18.847], [5.186, 6.581, 21.405], [4.483, 6.379, 14.962], [5.185, 2.592, 22.984], [8.686, 4.061, 21.596], [8.692, 1.333, 21.401], [10.436, 5.178, 21.889], [1.689, 6.58, 21.406], [6.937, -0.074, 21.888], [6.793, 0.055, 15.115], [3.436, 3.745, 23.416], [5.0, 4.89, 12.445], [6.935, 5.178, 21.889], [3.436, -0.073, 21.894], [0.022, 4.928, 19.793], [3.918, 8.01, 19.318], [5.412, 2.742, 14.778], [3.77, 5.05, 19.696], [1.196, 1.104, 17.3], [1.689, 9.306, 21.597], [8.688, 7.844, 22.985], [7.974, 1.437, 17.113], [3.436, 6.553, 23.361], [10.437, 1.303, 23.36], [5.184, 4.059, 21.594], [5.28, 9.523, 17.185], [6.937, 8.994, 23.414], [10.017, 2.508, 18.894], [6.75, 5.056, 19.716], [5.706, 6.5, 17.282], [7.103, 10.299, 19.831], [7.474, 5.78, 16.785], [8.127, 7.604, 16.095], [5.834, 8.204, 15.443], [8.818, 6.918, 14.201], [3.429, 2.229, 14.388], [1.334, 4.191, 16.995], [8.779, 2.537, 11.559], [2.814, 8.646, 15.144], [1.516, 0.905, 14.698], [3.928, 1.001, 15.923], [-0.045, 7.824, 19.478], [2.048, 6.506, 18.143], [2.358, 10.33, 16.267], [3.01, 10.328, 19.565], [7.226, 5.609, 14.714], [2.824, 4.899, 12.218], [10.141, 2.622, 16.308], [2.247, 6.084, 15.712], [3.069, 4.182, 14.418], [2.775, 2.819, 19.163]]}, "notes_on_the_results": {"known_limit": "Where our DFT code holds a lanthanide's 4f shell in the core, it uses pslibrary's PAW files with an added f projector. That projector was set by agreement with VASP, so a repeat in VASP isn't wholly independent. "}, "run_times": ["melt and quench of 2 cells with the learned potential PET-MAD, 64 runs (164 atoms): 2,202 to 6,378 s each on 4 vCPUs (AMD EPYC, Intel Xeon).", "r²SCAN relaxation in our DFT code, 128 runs (164 atoms): 132 to 704 s each on 16 vCPUs (AMD EPYC, Intel Xeon).", "HSE06 single point in our DFT code, 4 runs (164 atoms): 435 to 778 s each on 16 vCPUs (AMD EPYC)."]}